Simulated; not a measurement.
{"material": "amorphous B₆₉P₂₃Sr₈ oxide", "family": "silicate glasses and oxynitrides", "design": {"base": "B", "second": "P", "second_percent": 23, "third": "Sr", "third_percent": 8, "fourth": null, "fourth_percent": 0, "nitrogen": 0}, "nominal_atomic_percent": {"B": 25.65, "O": 62.83, "P": 8.55, "Sr": 2.97}, "method": "One cell of this glass, which learned potentials quenched from the melt and DFT then relaxed. One cell's values scatter about the glass's. Springs kept the hot anions from pairing. So fast a quench leaves more disorder than a real glass has, and the composition may really crystallise or unmix. VASP then calculated the cells in r²SCAN+rVV10 at one k-point, without spin. A cell counts as relaxed if no force is over 0.15 eV/Å. A learned potential proposes how the ions follow a strain or a field, and directions in which it slides are pinned. That can leave one cell's modulus a fifth too high. The moduli are Voigt's averages, an upper bound. Neighbours are counted within 1.32 times the cation's usual distance to its three nearest anions, and their means are over the cations. The mean bond length averages each kind of bond's median. The formation energy is from the elements' crystals and molecules, whose runs had their own cutoff and k-meshes, with no correction. The electrons' responses are plain r²SCAN's. The spectrum is of independent electrons on a finer mesh, with the empty bands raised by HSE06's shift. Tauc's line is fitted where α is 30,000 to 200,000 per cm, and no gap is given where it ends well below the cells' lowest transitions. The index is at 633 nm, from ε∞ in a finite field, with that spectrum's dispersion.", "check_against_measurements": {"summary": "Against measurements on dense films and bulk glasses of oxides and oxynitrides, this method's mean error, and its root-mean-square error in a change, were: density 1% low and 5% (45 cases); Young's modulus 18% low and 21% (29 cases); index 1% high and 3% (34 cases); dielectric constant κ 3% low and 37% (76 cases); Tauc gap 13% low and 23% (31 cases, and 1 with no value). Over amorphous materials of all sorts, they were 1% high and 2% for 50 bond lengths, and 1% high and 13% for 53 coordination numbers. No formation energy or thermal conductivity was compared.", "properties": {"density": {"bar": "met", "least_change_taken_as_resolved": "12%"}, "Young's modulus": {"bar": "missed, with an error in a change of 21% (23% among films), against a bar of 11% and 64% for predicting no change", "least_change_taken_as_resolved": "26%"}, "refractive index": {"bar": "missed, with an error in a change of 4.1% among films, against a bar of 3.5% and 19% for predicting no change", "least_change_taken_as_resolved": "7%"}, "dielectric constant κ": {"bar": "missed, with an error in a change of 37% (45% among films), against a bar of 15% and 90% for predicting no change", "least_change_taken_as_resolved": "57%"}, "Tauc gap": {"bar": "missed, with an error in a change of 23%, against a bar of 9% and 39% for predicting no change", "least_change_taken_as_resolved": "26%"}, "mean bond length": {"bar": "missed, with an error in a change of 2.7% among films, against a bar of 2% and 22% for predicting no change", "least_change_taken_as_resolved": "4%"}, "mean coordination number": {"bar": "missed, with an error in a change of 13% (15% among films), against a bar of 10% and 69% for predicting no change", "least_change_taken_as_resolved": "17%"}}}, "atoms_in_the_cell": {"B": 25, "O": 63, "P": 9, "Sr": 3}, "density_g_per_cm3": 2.387, "youngs_modulus_gpa": 46.192, "mean_coordination": 3.703, "mean_bond_length_angstrom": 1.595, "formation_energy_ev_per_atom": -2.562, "static_dielectric_constant": 4.491, "refractive_index": 1.512, "tauc_gap_ev": 7.838, "bulk_modulus_gpa": 32.989, "shear_modulus_gpa": 18.234, "electronic_dielectric_constant": 2.262, "hse06_gap_between_levels_at_gamma_ev": 7.276, "failures": [], "structure_from_the_learned_potential": {"cubic_cell_side_angstrom": 10.783, "positions_angstrom": {"B": [[2.619, 9.087, 6.863], [5.427, 4.851, 6.019], [1.954, 10.065, 2.465], [8.288, 7.514, 10.461], [9.14, 7.238, 8.816], [2.695, 7.056, 3.383], [10.506, 9.822, 3.572], [4.538, 5.599, 10.102], [9.545, 1.285, 3.868], [5.774, 3.547, 3.718], [3.721, 0.551, 6.629], [6.71, 8.111, 4.12], [4.429, 10.709, 2.041], [1.514, 5.762, 1.649], [6.318, 3.153, 7.572], [5.806, 1.028, 3.689], [9.046, 7.965, 3.795], [10.262, 4.557, 1.979], [7.604, 7.143, 2.058], [1.859, 9.283, 0.033], [2.071, 7.522, 5.646], [3.32, 5.549, 6.59], [4.392, 8.06, 4.768], [1.803, 2.02, 9.731], [5.635, 3.401, 9.977]], "O": [[9.877, 0.119, 4.424], [4.664, 0.497, 9.023], [9.329, 2.408, 4.631], [6.576, 3.935, 0.207], [5.0, 0.104, 6.308], [5.368, 4.252, 2.442], [1.732, 7.143, 4.322], [2.998, 8.595, 10.561], [5.53, 0.017, 2.834], [4.83, 2.373, 10.714], [3.03, 8.482, 8.114], [5.08, 5.899, 0.574], [6.35, 2.799, 8.866], [9.571, 10.449, 8.909], [6.545, 7.682, 2.867], [5.246, 8.524, 9.413], [3.255, 4.24, 7.045], [8.897, 7.182, 2.721], [8.834, 4.778, 5.193], [5.674, 8.419, 4.971], [9.31, 4.08, 2.79], [1.15, 2.954, 6.532], [7.986, 8.293, 4.646], [3.242, 10.496, 2.645], [8.028, 8.076, 9.179], [2.714, 10.488, 6.829], [1.503, 9.529, 1.294], [7.418, 10.625, 6.961], [9.76, 9.807, 2.243], [3.979, 7.47, 3.608], [2.188, 6.263, 6.438], [7.636, 7.833, 0.771], [3.513, 1.913, 6.531], [4.576, 5.951, 6.27], [6.77, 0.658, 4.669], [10.406, 0.576, 0.392], [7.24, 3.37, 3.732], [9.406, 1.44, 2.48], [4.627, 0.015, 0.672], [0.235, 4.59, 9.038], [0.572, 5.195, 2.471], [5.326, 4.337, 4.798], [6.477, 2.166, 6.578], [9.689, 7.126, 7.643], [7.318, 5.69, 1.767], [3.741, 6.526, 9.442], [4.743, 4.434, 9.511], [10.233, 8.553, 4.171], [9.372, 6.696, 10.114], [1.509, 5.457, 0.29], [0.699, 1.265, 9.111], [1.366, 8.533, 6.396], [7.967, 0.173, 0.804], [3.404, 8.309, 5.711], [2.554, 2.643, 8.682], [0.965, 9.65, 9.81], [2.462, 6.575, 2.112], [2.655, 1.098, 10.492], [6.177, 4.417, 7.089], [1.102, 10.171, 3.488], [1.317, 3.003, 10.692], [5.205, 2.217, 3.649], [10.134, 4.262, 0.639]], "P": [[6.105, 4.924, 1.292], [8.638, 3.755, 4.146], [6.454, 0.67, 6.192], [9.271, 0.24, 1.472], [10.746, 0.072, 9.71], [0.583, 4.338, 10.441], [3.849, 8.088, 9.326], [2.481, 2.907, 7.172], [4.201, 1.035, 10.325]], "Sr": [[6.926, 10.245, 9.477], [10.693, 5.145, 6.729], [9.668, 9.338, 6.537]]}}, "structure_relaxed_by_dft": {"cubic_cell_side_angstrom": 10.817, "positions_angstrom": {"B": [[2.629, 9.114, 6.899], [5.432, 4.855, 6.023], [1.959, 10.104, 2.464], [8.324, 7.549, 10.491], [9.198, 7.263, 8.853], [2.684, 7.117, 3.391], [10.541, 9.823, 3.581], [4.543, 5.619, 10.138], [9.553, 1.255, 3.874], [5.809, 3.557, 3.724], [3.737, 0.557, 6.66], [6.733, 8.101, 4.133], [4.437, 10.761, 2.05], [1.481, 5.838, 1.657], [6.319, 3.143, 7.588], [5.834, 1.022, 3.707], [9.079, 7.951, 3.801], [10.302, 4.56, 1.987], [7.626, 7.148, 2.048], [1.865, 9.351, 0.012], [2.081, 7.543, 5.684], [3.329, 5.559, 6.611], [4.402, 8.093, 4.783], [1.826, 2.064, 9.781], [5.634, 3.41, 9.994]], "O": [[9.908, 0.093, 4.431], [4.66, 0.491, 9.061], [9.346, 2.39, 4.628], [6.586, 3.941, 0.192], [5.014, 0.119, 6.314], [5.413, 4.257, 2.436], [1.74, 7.171, 4.355], [2.994, 8.641, 10.572], [5.539, 0.016, 2.849], [4.825, 2.389, 10.731], [3.062, 8.498, 8.14], [5.093, 5.901, 0.579], [6.349, 2.798, 8.887], [9.614, 10.54, 8.929], [6.569, 7.676, 2.873], [5.253, 8.546, 9.459], [3.263, 4.248, 7.068], [8.924, 7.189, 2.708], [8.905, 4.771, 5.191], [5.697, 8.426, 4.985], [9.363, 4.053, 2.798], [1.167, 2.958, 6.573], [8.014, 8.253, 4.666], [3.241, 10.564, 2.643], [8.113, 8.149, 9.208], [2.739, 10.518, 6.874], [1.521, 9.597, 1.276], [7.422, 10.648, 6.989], [9.793, 9.814, 2.246], [3.971, 7.535, 3.61], [2.196, 6.281, 6.475], [7.651, 7.851, 0.763], [3.525, 1.921, 6.567], [4.581, 5.957, 6.275], [6.796, 0.646, 4.694], [10.431, 0.562, 0.407], [7.28, 3.397, 3.743], [9.388, 1.4, 2.484], [4.641, 0.052, 0.68], [0.248, 4.604, 9.085], [0.547, 5.255, 2.479], [5.349, 4.351, 4.797], [6.499, 2.151, 6.601], [9.755, 7.142, 7.683], [7.345, 5.694, 1.742], [3.748, 6.559, 9.488], [4.744, 4.453, 9.538], [10.257, 8.554, 4.184], [9.386, 6.697, 10.152], [1.48, 5.526, 0.296], [0.684, 1.34, 9.192], [1.374, 8.564, 6.43], [8.0, 0.112, 0.792], [3.425, 8.329, 5.744], [2.582, 2.649, 8.709], [0.978, 9.744, 9.822], [2.425, 6.669, 2.111], [2.665, 1.117, 10.529], [6.164, 4.404, 7.102], [1.108, 10.157, 3.494], [1.396, 3.075, 10.738], [5.252, 2.222, 3.662], [10.193, 4.249, 0.645]], "P": [[6.129, 4.93, 1.28], [8.683, 3.749, 4.149], [6.47, 0.662, 6.211], [9.293, 0.205, 1.474], [10.78, 0.121, 9.743], [0.603, 4.373, 10.486], [3.856, 8.116, 9.364], [2.498, 2.918, 7.206], [4.206, 1.047, 10.358]], "Sr": [[6.932, 10.271, 9.508], [10.739, 5.14, 6.77], [9.667, 9.352, 6.565]]}}, "run_times": ["melt and quench on the learned potential PET-MAD-S 1.6 (with VASP's single points, to correct its pressure), 6 runs (99 to 100 atoms): 6,708 to 10,447 s each on 4 vCPUs (AMD EPYC).", "r²SCAN+rVV10 relaxation in VASP, 6 runs (99 to 100 atoms): 218 to 578 s each on 16 vCPUs (AMD EPYC).", "r²SCAN response to a field in VASP, 4 runs (99 to 100 atoms): 1,198 to 1,884 s each on 16 vCPUs (AMD EPYC).", "r²SCAN response to a field in VASP (again, by damped steps, as the Born charges had missed their sum rule), 2 runs (99 to 100 atoms): 1,043 to 1,877 s each on 16 vCPUs (AMD EPYC, Intel Xeon).", "r²SCAN+rVV10 force constants in VASP, 4 runs (99 to 100 atoms): 675 to 942 s each on 16 vCPUs (AMD EPYC).", "r²SCAN+rVV10 elastic constants in VASP, 5 runs (99 to 100 atoms): 787 to 1,000 s each on 16 vCPUs (AMD EPYC).", "HSE06 levels in VASP, 4 runs (99 to 100 atoms): 121 to 187 s each on 16 vCPUs (AMD EPYC).", "r²SCAN optical spectrum in VASP, 4 runs (99 to 100 atoms): 360 to 721 s each on 16 vCPUs (AMD EPYC).", "r²SCAN+rVV10 elastic constants in VASP, with no result: 819 s on 16 vCPUs (AMD EPYC)."]}